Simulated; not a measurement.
{"formula": "La2Zn12Al5", "space_group": "R-3m", "property": "electric field gradients and quadrupole couplings", "method": {"name": "r²SCAN", "program": "dft", "known_error": "In our tests on 74 crystals, 83 quadrupole couplings of various elements lay typically 10% from the measured ones, and within 25% four times in five, though small ones can be far off."}, "notes": ["The gradients are for atoms at rest. Vzz is the tensor's principal value of largest size. A coupling is the size of eQVzz/h, for the isotope's tabulated quadrupole moment Q (Stone, IAEA, INDC(NDS)-0833, 2021). A site's number counts its element's sites in the structure's order."], "caution": "Some of these results are doubtful; see the notes after them.", "structure": {"cell": {"a": 9.091, "c": 13.392}, "sites": [["La", "6c", 0, 0, 0.3355], ["Zn", "18f", 0.2912, 0, 0], ["Zn", "18h", 0.1625, 0.8375, 0.488], ["Al", "6c", 0, 0, 0.0988], ["Al", "9d", 0.5, 0, 0.5]], "relaxed_in": "r²SCAN", "starting_structure": "a calculated one from the Alexandria database"}, "values": {"sites": {"La": {"Vzz_1e21_V_per_m2": 0.1, "asymmetry": 0.0, "isotope": "139La", "quadrupole_coupling_size_MHz": 0.501, "highest_NQR_line_MHz": 0.107}, "Zn1": {"Vzz_1e21_V_per_m2": -2.77, "asymmetry": 0.98, "isotope": "67Zn", "quadrupole_coupling_size_MHz": 8.17, "highest_NQR_line_MHz": 2.17}, "Zn2": {"Vzz_1e21_V_per_m2": 1.58, "asymmetry": 0.65, "isotope": "67Zn", "quadrupole_coupling_size_MHz": 4.67, "highest_NQR_line_MHz": 1.31}, "Al1": {"Vzz_1e21_V_per_m2": -1.49, "asymmetry": 0.0, "Vzz_axis": "along c (towards a neighbouring Al)", "isotope": "27Al", "quadrupole_coupling_size_MHz": 5.29, "highest_NQR_line_MHz": 1.59}, "Al2": {"Vzz_1e21_V_per_m2": -0.56, "asymmetry": 0.72, "Vzz_axis": "at 33° to its shortest bond (to Zn)", "isotope": "27Al", "quadrupole_coupling_size_MHz": 2.0, "highest_NQR_line_MHz": 0.555}}}, "ground_state": {"method": "r²SCAN", "program": "dft", "energy_above_hull_meV_per_atom": 38, "magnetic_order": "none"}, "notes_on_the_results": {"notes": ["At Al2, a coarser mesh of k-points changes the gradient by 6%.", "By Löwdin's projections, Al1's p orbital along the axis of Vzz holds 0.89 electrons, and the two across it 0.93 each on average; Al2's p orbital along the axis of Vzz holds 1.08 electrons, and the two across it 0.99 each on average. These counts move charge from anions to cations, so they compare only between sites with like neighbours, and to about 0.03 electron. In our tests an imbalance of under 0.2 electron followed the gradient poorly.", "At La, Zn1 and Zn2, a coarser mesh of k-points may change the gradient by up to a quarter, or by 0.04 × 10²¹ V/m² where it is small.", "Where the asymmetry is near 1, Vzz's sign and axis say little."]}, "run_times": {"this_property": ["r²SCAN single point with electric field gradients, 2 runs (19 atoms): 12 s (7×7×7 k-mesh) and 26 s (9×9×9 k-mesh) on 16 vCPUs (AMD EPYC).", "r²SCAN single point (19 atoms, 7×7×7 k-mesh): 21 s on 16 vCPUs (AMD EPYC).", "Together these used 16 vCPU-minutes."]}}